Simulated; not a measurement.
{"formula": "Pd6Ag5Au", "space_group": "C2/m", "property": "optical response and colour of a metal", "method": {"name": "r²SCAN", "program": "dft", "known_error": "In our tests on 21 metals, its reflectance near 633 nm missed the measured one by 4 percentage points in the median, but by 19 to 28 in copper, TiN and AuAl₂, and in an earlier test by 38 in VN."}, "notes": ["The spectrum is that of independent particles, without local fields or spin–orbit coupling. The free electrons' damping isn't calculated, but taken as 0.1 eV. The transitions between bands are smeared by 0.1 eV, and their lifetimes, which would smooth peaks and dips, are left out.", "A reflectance is a flat surface's at normal incidence, and the colour is that of its mirror reflection in daylight. They and ε are means over polarisations. The film is free-standing and has that mean ε, and the sunlight is AM1.5G. The sphere is far smaller than the wavelength, and a value for a range is a mean over photon energy.", "r²SCAN puts the filled d bands of Ag too high, so any transitions from them begin too low, in a true metal by some tenths of an eV.", "The lowest plasmon is taken as the first energy at which ε₁ rises through zero with an ε₂ under 2, or under 5 if that zero is sharp."], "structure": {"cell": {"a": 4.9, "b": 8.487, "c": 9.375, "beta": 100.11}, "sites": [["Pd", "4i", 0.2512, 0, 0.7505], ["Pd", "8j", 0.2497, 0.3338, 0.7503], ["Ag", "2a", 0, 0, 0], ["Ag", "4g", 0, 0.3329, 0], ["Ag", "4h", 0, 0.1667, 0.5], ["Au", "2d", 0, 0.5, 0.5]], "relaxed_in": "r²SCAN", "starting_structure": "a calculated one from the Alexandria database"}, "values": {"unscreened_plasma_energy_of_free_electrons_eV": 5.86, "least_unscreened_plasma_energy_over_polarisations_eV": 5.64, "polarisation_of_plasmon_and_onset": "none, as they are those of the mean ε", "lowest_plasmon_eV": null, "interband_onset_eV": null, "reflectance_percent": {"450 nm": 56, "550 nm": 57, "633 nm": 59, "650 nm": 60}, "permittivity_at_633_nm": {"ε1": -6.5, "ε2": 16}, "interband_ε2": {"0.5 eV": 27, "0.75 eV": 26, "1 eV": 25, "1.25 eV": 22, "1.5 eV": 19, "2 eV": 15, "3 eV": 10, "5 eV": 4.6}, "plasmonic_quality_−ε1/ε2_at_633_nm": 0.41, "colour_CIELAB": {"L*": 80, "a*": 0, "b*": 2, "C*": 2}, "sunlight_absorbed_by_an_opaque_piece_percent": 34, "daylight_through_a_10_nm_film_percent": 28, "width_of_hyperbolic_range_eV": 0.0, "absorption_of_a_small_sphere_in_water_um2_per_um3": {"400 to 700 nm": 20, "700 to 1350 nm": 5.6}, "mean_interband_ε2_from_800_to_2500_nm": 24}, "ground_state": {"method": "r²SCAN", "program": "dft", "energy_above_hull_meV_per_atom": 1, "magnetic_order": "none"}, "notes_on_the_results": {"notes": ["The free electrons' plasma energy is 5.86 eV (6.0 along a, 6.0 along b and 5.6 perpendicular to the ab plane). The mean ε₁ first rises through zero at 6.91 eV, but with an ε₂ of 2.6 that is too damped to count as a plasmon. With such a loss a zero counts only if its width is under a fifth of its energy, and this one's width is more than that energy. The mean ε has no plasmon up to 24 eV.", "The mean ε₂ of the transitions between bands is already over 1 at 0.3 eV, the lowest energy that is looked at, so no onset is given.", "At 633 nm, depending on the polarisation, the reflectance runs from 56 to 65%, a contrast of 8 points by the unrounded values.", "The absorption of a small sphere of it in water has no strong, clear peak between 0.5 and 5 eV, but rises to 100 μm² per μm³ by 5 eV. The sphere's plasmon needs ε₁ near −3.5 and a small ε₂.", "From 6.84 eV to 6.96 eV, ε₁ is negative for one polarisation and positive for another. But to count as hyperbolic it has to be larger in size than ε₂ in both, and no such range is 0.05 eV wide. Within that stretch it comes nearest at 6.89 eV, where ε is −0.05 + 2.7i along b and 0.04 + 2.4i perpendicular to the ab plane."]}, "run_times": {"this_property": ["r²SCAN single point with independent-particle optics (12 atoms, 300 k-points, 202 bands, k·p interpolation between the k-points): 2.2 min on 16 vCPUs (Intel Xeon)."]}}